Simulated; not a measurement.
{"formula": "Pt6Cu5Sn", "space_group": "Cmmm", "property": "relaxed structure and formation energy", "method": {"name": "r²SCAN", "program": "our DFT code", "known_error": "On alloys and other crystals with few anions or none in our tests, it missed measured formation enthalpies by 0.05 eV per atom and volumes by 1.5% on average. Its competing phases and elements may have used any of our builds. Put on one zero, their energies agreed within 0.13 meV per atom in nine of ten, but about one magnetic run in fifty ended in another state."}, "notes": ["A learned potential took the relaxation's first steps, and DFT finished it. No distortion of lower symmetry was looked for, except any that an order of spins or orbitals brings, so the crystal may be unstable against one.", "The values with spin–orbit coupling rest on a further run, with no atom moved. All the others leave it out. In our tests on six compounds, our DFT code and VASP differed by 0.01 eV per atom on average in the coupling's effect on the formation energy.", "The hull is built from a list of measured and predicted phases of these elements, in the same method. Most of those were relaxed by a learned potential and then loosely by DFT, which in a few left the potential's cell as it was.", "In our tests the cohesive energies of 22 transition metals missed by 0.4 eV per atom on average, and a compound carries its elements' errors in proportion.", "The states at the Fermi level are averaged over about 0.1 eV.", "A label such as Pt1 counts that element's sites, in the structure's order.", "The formation energy is relative to fcc Pt, fcc Cu and grey Sn.", "r²SCAN puts grey tin, the reference for Sn, about 0.1 eV per atom too far below white tin, the metal (against the real difference in Mehl et al., arXiv:2010.07168). So a metal's formation energy can be about 0.1 eV too high for each Sn atom, as our fit to measured intermetallics also finds, with a wide scatter. That changes its energy above the hull only where elemental Sn is a competing phase."], "structure": {"cell": {"a": 3.987, "b": 11.906, "c": 7.131}, "sites": [["Pt", "4k", 0, 0, 0.2429], ["Pt", "8n", 0, 0.3315, 0.2421], ["Cu", "2b", 0.5, 0, 0], ["Cu", "4i", 0, 0.166, 0], ["Cu", "4j", 0, 0.1753, 0.5], ["Sn", "2c", 0.5, 0, 0.5]], "relaxed_in": "r²SCAN", "before_relaxation": {"source": "a guess, made by putting other elements into a known structure and scaling its cell", "space_group": "Cmmm", "cell": {"a": 4.05, "b": 12.107, "c": 7.084}, "sites": [["Pt", "4k", 0, 0, 0.2609], ["Pt", "8n", 0, 0.3346, 0.2482], ["Cu", "2b", 0.5, 0, 0], ["Cu", "4i", 0, 0.1651, 0], ["Cu", "4j", 0, 0.1754, 0.5], ["Sn", "2c", 0.5, 0, 0.5]]}}, "values": {"formation_energy_eV_per_atom": -0.264, "energy_above_hull_meV_per_atom": 0, "cohesive_energy_eV_per_atom": 5.0, "band_gap_eV": 0.0, "states_at_fermi_level_per_eV_per_atom": 0.42, "unenhanced_sommerfeld_coefficient_mJ_per_K2_per_mol_of_atoms": 0.99, "density_g_per_cm3": 15.77, "volume_Å3_per_atom": 14.1, "magnetic_order": "none", "formation_energy_with_spin_orbit_eV_per_atom": -0.24, "band_gap_with_spin_orbit_eV": 0.0, "states_at_fermi_level_with_spin_orbit_per_eV_per_atom": 0.44, "dimensions_of_bonding": 3, "is_polar": false, "nearest_neighbours_Å": {"Pt–Cu": 2.62, "Pt–Sn": 2.71}, "neighbours": {"Pt1": "6 Cu (2 at 2.63, 2 at 2.64 and 2 at 2.78 Å), 2 Sn at 2.71 Å and 4 Pt at 2.83 Å [cuboctahedron]", "Pt2": "7 Cu at 2.62 to 2.71 Å, 1 Sn at 2.72 Å and 4 Pt (2 at 2.78 and 2 at 2.83 Å) [cuboctahedron]", "Cu1": "8 Pt (4 at 2.64 and 4 at 2.65 Å) and 4 Cu at 2.81 Å [cuboctahedron]", "Cu2": "8 Pt (2 at 2.62, 2 at 2.63 and 4 at 2.64 Å) and 4 Cu (2 at 2.81 and 2 at 2.82 Å) [cuboctahedron]", "Cu3": "8 Pt (2 at 2.62, 4 at 2.71 and 2 at 2.78 Å), 2 Cu at 2.67 Å and 2 Sn at 2.89 Å [cuboctahedron]", "Sn": "8 Pt (4 at 2.71 and 4 at 2.72 Å) and 4 Cu at 2.89 Å [cuboctahedron]"}, "shortest_distances_of_other_pairs_Å": {"Sn–Sn": 3.99}, "lowest_mixture_of_other_formulas": [{"formula": "Pt4Cu3Sn", "space_group": "I4/mmm", "share_of_atoms": 0.667, "formation_energy_eV_per_atom": -0.301, "structure_is_from": "Alexandria"}, {"formula": "PtCu", "space_group": "R-3m", "share_of_atoms": 0.333, "formation_energy_eV_per_atom": -0.184, "structure_is_from": "the Materials Project"}], "energy_above_that_mixture_meV_per_atom": -2}, "notes_on_the_results": {"notes": ["Another structure of this formula, one from Alexandria in space group Immm, lies 6 meV per atom above the crystal.", "No lower state came from starting with parallel spins."]}, "run_times": {"relaxation_and_ground_state": ["The learned potential PET-MAD, first guess at the structure, which DFT may not use (12 atoms): 12 s on 4 vCPUs (AMD EPYC).", "Our DFT code, r²SCAN single point, 4 runs (12 atoms): from 15 s (48 k-points, spin-polarised) to 39 s (225 k-points, spin-polarised, light settings) on 4 vCPUs (Intel Xeon), summing to 1.9 min.", "Our DFT code, r²SCAN single point (12 atoms, 540 k-points): 17 s on 16 vCPUs (Intel Xeon).", "Our DFT code, r²SCAN relaxation, 2 runs (12 atoms): 12 s (240 k-points, 4 steps) and 25 s (540 k-points, 5 steps) on 16 vCPUs (Intel Xeon).", "Our DFT code, r²SCAN single point with band energies (12 atoms, 300 k-points, bands at 204 k-points): 21 s on 16 vCPUs (Intel Xeon).", "Our DFT code, r²SCAN single point with density of states (12 atoms, 108 k-points, 864-point k-mesh for the density of states): 11 s on 16 vCPUs (Intel Xeon).", "Our DFT code, r²SCAN+SOC single point with density of states (12 atoms, 108 k-points, 864-point k-mesh for the density of states): 50 s on 16 vCPUs (Intel Xeon).", "Together these used 45 vCPU-minutes."]}}